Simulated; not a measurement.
{"formula": "YCu4P3", "space_group": "P4/mmm", "property": "Bader charges", "method": {"name": "r²SCAN, with Bader's analysis of the density", "program": "our DFT code", "known_error": "In our tests on over 100 crystals, our DFT code's and VASP's mean charges of an element differed by 0.01 e in the median, and by about 0.3 e at most, in perchlorates, where our DFT code's match a calculation with all the electrons."}, "notes": ["Sites are numbered by element in the order of the structure's list, and are given only where an element's atoms differ by 0.05 e or more.", "A Bader charge is not an oxidation state: in a salt it's usually smaller, and in an alloy it also counts how the atoms share the space.", "Our own script averages the atoms' charges, and gives any maximum of the density on a bond between two like atoms of a non-metal or metalloid to those atoms.", "Electrons between the atoms, as in an electride, count as an atom's unless the density has a maximum there."], "values": {"mean_charges_e": {"Y": 1.75, "Cu": 0.23, "P": -0.89}, "charges_of_unlike_sites_e": {"P1": -0.83, "P2": -0.92}, "mean_basin_volumes_Å3": {"Y": 14.6, "Cu": 12.1, "P": 17.7}}, "structure": {"cell": {"a": 3.959, "c": 7.423}, "sites": [["Y", "1a", 0, 0, 0], ["Cu", "4i", 0, 0.5, 0.3207], ["P", "1b", 0, 0, 0.5], ["P", "2h", 0.5, 0.5, 0.1502]], "relaxed_in": "r²SCAN", "starting_structure": "a calculated one from the Alexandria database"}, "ground_state": {"method": "r²SCAN", "program": "our DFT code", "energy_above_hull_meV_per_atom": 64, "magnetic_order": "none"}, "run_times": {"this_property": ["Our DFT code, r²SCAN single point with Bader charges (8 atoms, 810 k-points): 40 s on 4 vCPUs (Intel Xeon)."]}}